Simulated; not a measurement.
{"formula": "Hf2TiPd3", "space_group": "Cmmm", "property": "plasma frequency and Fermi velocity", "method": {"name": "r²SCAN", "program": "The DFT code and BoltzTraP2 26.3.1", "known_error": "In our tests on 28 metals, its plasma frequencies missed the measured ones by 13% in the median and were mostly too high, most of all in the magnets Fe and FeSn, at 1.7 and 2.6 times the measured."}, "notes": ["BoltzTraP2 interpolated the bands from 1963 irreducible k-points. The sums over the Fermi surface are at 300 K, without spin–orbit coupling. The plasma frequency is Drude's, unscreened. All electrons are taken to have one mean free path λ, which isn't calculated. Correlations that make electrons heavier are left out.", "These are the figures of the magnetic order that is given, and can change much with that order.", "The remaining notes are on the crystal's structure and ground state.", "r²SCAN can give a metal moments that are too large, or that the real one lacks, and can choose the wrong order."], "caution": "The crystal's structure or ground state is in some doubt; see the notes after the results.", "values": {"plasma_frequency_eV": 4.4, "rms_fermi_velocity_1e5_m_per_s": 4.27, "resistivity_times_mean_free_path_1e-16_ohm_m2": 11.5, "lowest_plasma_frequency_eV": 4.08, "highest_plasma_frequency_eV": 4.7, "resistivity_times_mean_free_path_along_best_axis_1e-16_ohm_m2": 10.6, "resistivity_times_mean_free_path_along_worst_axis_1e-16_ohm_m2": 13.3}, "structure": {"cell": {"a": 4.511, "b": 13.964, "c": 3.349}, "sites": [["Hf", "4i", 0, 0.3419, 0], ["Ti", "2a", 0, 0, 0], ["Pd", "2c", 0.5, 0, 0.5], ["Pd", "4j", 0, 0.1798, 0.5]], "relaxed_in": "r²SCAN", "starting_structure": "a calculated one from the Alexandria database"}, "ground_state": {"method": "r²SCAN", "program": "dft", "energy_above_hull_meV_per_atom": 85, "magnetic_order": "antiferromagnetic"}, "notes_on_the_results": {"notes": ["The plasma frequency is 4.70 eV along c, 4.40 along a and 4.08 along b, with a root mean square of 4.40. On their own k-mesh, these sums have 0.71 states per eV and atom at the Fermi level.", "The resistivity times λ is 10.6 × 10⁻¹⁶ Ω m² along c, 11.0 along a and 13.3 along b, with a harmonic mean of 11.5.", "The remaining notes are on the crystal's structure and ground state.", "The crystal's relaxation moved far from the starting structure."]}, "run_times": {"this_property": ["r²SCAN single point with band energies, 12 runs (12 atoms, 400 k-points, spin-polarised): from 37 s (bands at 360 k-points) to 2.8 min (bands at 392 k-points) on 16 vCPUs, summing to 14 min.", "BoltzTraP2, band interpolation and Boltzmann transport, 4 runs (12 atoms, 20 bands): from 7 s (100 irreducible k-points) to 24 s (1,963 irreducible k-points) on 4 vCPUs (AMD EPYC), summing to 45 s.", "Together these used 3.8 vCPU-hours."]}}